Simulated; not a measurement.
{"material": "A free film of polar orthorhombic (Pca2₁) ZrO2 with (111) faces, 5 layers of cations thick, at its crystal's own lattice, with 1 × (H2O taken up) on each face of the cell", "series": ["A free film of polar orthorhombic (Pca2₁) ZrO2 with (111) faces, 5 layers of cations thick, at its crystal's own lattice, with both faces ended alike. What changes is the ending.", "A free film of a compound in the phase polar orthorhombic (Pca2₁) with (111) faces, 5 layers of cations thick, at its crystal's own lattice, with 1 × (H2O taken up) on each face of the cell. What changes is the compound.", "A free film of ZrO2 with faces that come from the fluorite cube's {111}, 5 layers of cations thick, at its crystal's own lattice, with 1 × (H2O taken up) on each face of the cell. What changes is the phase and its face.", "A free film of polar orthorhombic (Pca2₁) ZrO2 with (111) faces, 5 layers of cations thick, at its crystal's own lattice, with n × (H2O taken up) on each face of the cell. What changes is the number n.", "A free film of polar orthorhombic (Pca2₁) ZrO2 with (111) faces, 5 layers of cations thick, at its crystal's own lattice, with 1 × (H2O taken up) on each face of the cell. What changes is what cancels the polarisation's bound charge."], "method": "Plane-wave PAW DFT in VASP 6.6.1, with static nuclei and a 600 eV cutoff, on a neutral periodic film of Zr20O42H4 with 14 Å of vacuum and a dipole correction. It was cut from the crystal's r²SCAN+rVV10 structure (indexed on a cell of 5.273, 5.062 and 5.085 Å at 90.0°, 90.0° and 90.0°), with a face of 7.175 × 7.310 Å at 60.8°. Energies are on a 1×2 k-mesh that is shifted off Γ. Levels are on a 2×2 one with Γ, which can miss a band's edge, and so are HSE06's energies, as differences from r²SCAN+rVV10's. One-shot HSE06 is HSE06's energy and levels on r²SCAN+rVV10's orbitals, without self-consistency. There is no vibrational energy, substrate or electrode. The learned potential PET-MAD, with an electrostatic term of ours, relaxed 920 arrangements of a face on 1 cut of the crystal, with the inside held, and then 48 whole films. With its steps, r²SCAN+rVV10 relaxed 3 structures, and this is the lowest that keeps the phase. The others ended -0.22 and +0.37 eV from it. No larger cell was searched, and no other phase unless the film fell into it. Every atom was free, with no symmetry. The other functionals' values are single points on that structure and on its crystal's. By our own marks, a film keeps its phase if at most a twentieth of its middle layers' bonds break, as few are new, and as vectors they lie within 0.35 Å of the crystal's on average. A bond that moves by over 1.2 Å counts as broken.", "known_errors": ["r²SCAN+rVV10's adsorption energies of water, with no vibrations, against 10 heats measured on oxides' powders: 39% off on average (our mark is 25%), and 10 are too large in size; the changes between them are 59% off (mark 50%), and 26 of 33 go the right way. This missed our marks.", "r²SCAN+rVV10's adsorption energies of water and ammonia, with no vibrations, against 6 from thermal desorption off single faces of TiO2 and MgO: 24% off on average (our mark is 25%), and 5 are too large in size; the changes between them are 40% off (mark 50%), and 6 of 6 go the right way. This met our marks.", "r²SCAN+rVV10's surface energies with water, against 7 measured on powders: 62% off on average (our mark is 25%), and 0 are too large in size; the changes between them are 92% off (mark 50%), and 13 of 17 go the right way. This missed our marks.", "The crystals' ionisation energies in HSE06, one-shot or self-consistent, against 9 from photoemission on oxides and GaN: 7% off on average (our mark is 10%), and 3 are too large in size; the changes between them are 71% off (mark 50%), and 24 of 27 go the right way. This missed our marks.", "A search with twice the effort, from another seed, found a lower form, by over 0.02 J/m², in 3 of 34 films with an ending or moved ions that keep their phase. The largest gain was 0.09 J/m², or 8% of their mean surface energy.", "The records give the forms so found, but a film with no such start may have missed as much.", "With hydrogen on the faces, the levels depend on which of several nearly tied arrangements is lowest. In 33 of our first 94 watered films with several forms, those within 0.1 eV of each other differed by over 0.5 eV in the vacuum's step, and by up to 1.9 eV, or 30% of an ionisation energy.", "In PBEsol, Quantum ESPRESSO's energies for each area differ from VASP's by 1.1% on average, in 82 of our bare films.", "On average over the 319 of our bare ZrO2 films that had both, one-shot HSE06 differs from self-consistent HSE06 by 0.2% in the energy for each area, +0.05 eV (+0.6%) in the ionisation energy and +0.12 eV (+2.4%) in the gap."], "doubts": ["Some of these results are doubtful; see the notes after them."], "thickness_at_the_crystal's_density_nm": 1.48, "r²SCAN+rVV10_phase": "Of the 53 bonds that its middle has as cut, it has broken 0, and it has made 0 new. As vectors they lie 0.15 Å from the crystal's. The coordination there is 6.5. So it keeps its phase. It is only metastable, as another film that was found lies 0.22 eV a cell (11 meV per cation) lower in r²SCAN+rVV10, at the same lattice. Of the 53 bonds that that one's middle has as cut, it has broken 0, and it has made 6 new. As vectors they lie 0.47 Å from the crystal's. The coordination there is 6.7. So it has left its phase, as it was cut. Of the compound's crystals that we calculated, each turned and strained to fit, the nearest to its middle is tetragonal (P4₂/nmc), with the atoms a root-mean-square 0.04 Å off, and the next is cubic P-43m (the rhombohedral R3m phase before any strain), at 0.16 Å.", "energies": {"about": "The film's energy over that of its crystal and the gases, for the area of its two faces, so it's their mean. The cell takes up 2 H2O, as free molecules at 0 K.", "excess_energy_J_per_m2": {"r²SCAN+rVV10": 1.004, "r²SCAN": 0.812, "PBEsol": 0.757, "LDA": 0.848, "one-shot HSE06": 0.749, "spread_as_percent_of_the_main_value": 25}, "the_compound's_usual_phase": "monoclinic (P2₁/c)", "the_film's_energy_over_that_phase's_crystal_and_the_gases_meV_per_cation": {"r²SCAN+rVV10": 321.6, "r²SCAN": 281.8, "PBEsol": 268.6, "LDA": 282.2, "one-shot HSE06": 276.3}, "its_own_crystal's_part_of_that_meV_per_cation": {"r²SCAN+rVV10": 34.8, "r²SCAN": 50.0, "PBEsol": 52.3, "LDA": 40.1, "one-shot HSE06": 62.4}, "coverage": "2.19 × (H2O taken up) per nm²", "energy_of_the_change_from_the_bare_film_eV": {"for": "each (H2O taken up)", "r²SCAN+rVV10": -1.669, "r²SCAN": -1.533, "PBEsol": -1.525, "LDA": -1.96, "one-shot HSE06": -1.417, "methods_agree_on_the_sign": "yes"}}, "r²SCAN+rVV10_stress": {"about": "The film's stress beyond its crystal's, as the mean of its two faces. It's positive where a face would shrink, and x is along the cell's first axis.", "excess_stress_N_per_m": {"xx": 1.06, "yy": 1.29, "xy": 0.17}}, "r²SCAN+rVV10_polarisation": {"the_crystal's_bound_charge_by_formal_charges": "0.91 e on each face of the cell (32 μC/cm²), positive on the bottom", "cations'_mean_shift_against_the_anions_along_x_y_and_the_normal_A": {"in_the_crystal": [0.205, -0.115, -0.169], "in_the_film's_middle": [0.174, -0.083, -0.053]}, "about_that_shift": "The film's is the crystal's, plus the mean change in each middle cation's offset from the centre of the 8 anions that are its nearest in the unstrained crystal. ", "that_shift_in_the_middle_along_the_crystal's_as_percent_of_it": 65}, "levels_eV": {"the_top's_vacuum_over_the_bottom's": {"r²SCAN+rVV10": 1.55, "r²SCAN": 1.55, "PBEsol": 1.42, "LDA": 1.44}, "about_the_edges": "Against the vacuum beside each face. The film's own edges are its last filled and first empty levels, wherever in the film they lie. The crystal's edges are those of the bulk, placed by the mean potential at the middle layers' cations, so they leave out surface states and confinement.", "the_film's_own_edges": {"r²SCAN+rVV10": {"top": {"ionisation_energy": 7.24, "electron_affinity": 3.91}, "bottom": {"ionisation_energy": 5.69, "electron_affinity": 2.36}, "gap": 3.33}, "one-shot HSE06": {"top": {"ionisation_energy": 7.99, "electron_affinity": 3.44}, "bottom": {"ionisation_energy": 6.44, "electron_affinity": 1.9}, "gap": 4.55}}, "the_crystal's_edges": {"r²SCAN+rVV10": {"top": {"ionisation_energy": 8.01, "electron_affinity": 3.62}, "bottom": {"ionisation_energy": 6.46, "electron_affinity": 2.07}, "gap": 4.39}, "one-shot HSE06": {"top": {"ionisation_energy": 8.75, "electron_affinity": 3.15}, "bottom": {"ionisation_energy": 7.2, "electron_affinity": 1.6}, "gap": 5.6}}, "change_in_the_crystal's_ionisation_energy_from_the_bare_film_as_the_faces'_mean": {"r²SCAN+rVV10": -0.21, "one-shot HSE06": -0.21, "methods_agree_on_the_sign": "yes"}}, "r²SCAN+rVV10_structure": {"about": "Coordinations are Hoppe's effective ones, with their weighted bond lengths. An anion's charge is Bader's, with its hydrogens'. A face's anions are those down to 1.2 Å under its outer layer of cations.", "space_group_within_0.05_A": "P1", "its_cut_leaves_two_like_faces": false, "the_crystal": {"coordination": 6.8, "bond_A": 2.148, "bader_charge_e": 2.68, "anions": ["4 O on 3 cations at 2.12 Å, -1.33 e", "4 O on 4 cations at 2.19 Å, -1.35 e"]}, "layers_of_cations_from_the_top": {"coordination": [5.9, 6.4, 6.5, 6.6, 5.8], "bond_A": [2.127, 2.135, 2.135, 2.138, 2.121], "bader_charge_e": [2.67, 2.68, 2.68, 2.68, 2.66]}, "spacings_between_them_A": [2.98, 2.996, 2.992, 2.926], "their_changes_from_the_crystal's_percent": [0.5, 1.0, 0.9, -1.3], "each_face's_anions_and_any_foreign_ones_inside": {"top": ["1 O on 2 cations at 2.00 Å, -1.27 e", "4 O on 3 cations at 2.14 Å, -1.33 e", "2 O on 4 cations at 2.20 Å, -1.34 e", "1 OH on 1 cation at 2.02 Å, -0.64 e", "1 OH on 2 cations at 2.16 Å, -0.68 e"], "bottom": ["1 O on 2 cations at 2.06 Å, -1.31 e", "4 O on 3 cations at 2.14 Å, -1.33 e", "2 O on 4 cations at 2.19 Å, -1.35 e", "1 OH on 1 cation at 2.04 Å, -0.67 e", "1 OH on 2 cations at 2.18 Å, -0.70 e"]}, "cell_A": [[7.175, 0.0, 0.0], [3.572, 6.378, 0.0], [0.0, 0.0, 31.0]], "fractional_positions": {"H": "0.5727 0.3766 0.7741; 0.3140 0.3341 0.7496; 0.2729 0.9141 0.2586; 0.5767 0.8208 0.2259", "O": "0.4406 0.4636 0.7593; 0.2481 0.2634 0.7328; 0.7418 0.9498 0.7214; 0.8149 0.3178 0.7149; 0.2991 0.8684 0.7137; 0.1381 0.6400 0.6931; 0.6648 0.6732 0.6747; 0.5228 0.2637 0.6631; 0.1292 0.1884 0.6607; 0.9346 0.9586 0.6345; 0.4060 0.6287 0.6230; 0.4741 0.9902 0.6206; 0.9759 0.5460 0.6201; 0.8051 0.3330 0.5944; 0.3258 0.3506 0.5767; 0.7814 0.8781 0.5676; 0.1914 0.9430 0.5648; 0.5935 0.6444 0.5371; 0.0624 0.3195 0.5266; 0.1317 0.6757 0.5246; 0.6355 0.2332 0.5226; 0.4614 0.0201 0.4984; 0.9861 0.0343 0.4815; 0.4366 0.5594 0.4693; 0.8518 0.6318 0.4686; 0.2524 0.3305 0.4405; 0.7263 0.9993 0.4307; 0.7891 0.3630 0.4282; 0.2975 0.9100 0.4276; 0.1211 0.7065 0.3932; 0.6459 0.7169 0.3846; 0.1033 0.2395 0.3759; 0.5045 0.3107 0.3717; 0.9064 0.0411 0.3474; 0.4439 0.0333 0.3325; 0.9572 0.5787 0.3319; 0.3925 0.6740 0.3318; 0.7780 0.3823 0.2973; 0.2987 0.3725 0.2850; 0.7768 0.9166 0.2837; 0.1377 0.9929 0.2756; 0.5205 0.7670 0.2475", "Zr": "0.9771 0.9972 0.6980; 0.4719 0.5388 0.6979; 0.4697 0.0151 0.6917; 0.9868 0.4681 0.6911; 0.6524 0.6779 0.6024; 0.6397 0.1757 0.6022; 0.1412 0.2113 0.5954; 0.1286 0.7050 0.5942; 0.3159 0.3622 0.5048; 0.3071 0.8502 0.5029; 0.7955 0.9004 0.5019; 0.7855 0.3927 0.4981; 0.9749 0.0497 0.4115; 0.9646 0.5364 0.4069; 0.4609 0.5807 0.4023; 0.4494 0.0691 0.4009; 0.0829 0.7716 0.3166; 0.1169 0.2530 0.3099; 0.6087 0.2193 0.3089; 0.6410 0.7198 0.3086"}}, "notes_on_the_results": {"doubts": ["By formal charges, the crystal's polarisation and any moved ions leave over 11 μC/cm² on each face. So its energy and stress include those of the field and the changed polarisation throughout it, and aren't its faces' own.", "No barrier towards the lower film was calculated, so this one may only rest on a shoulder on the way there."]}, "run_times": ["a crystal's r²SCAN+rVV10 relaxation in VASP, with steps from PET-MAD, 10 runs (12 to 24 atoms): 274 to 1,537 s each on 16 vCPUs (AMD EPYC, Intel Xeon).", "a search of the faces with the learned potential PET-MAD, 5 runs (60 to 66 atoms): 288 to 672 s each on 16 vCPUs (AMD EPYC, Intel Xeon).", "a film's r²SCAN+rVV10 relaxation in VASP, with steps from PET-MAD, 7 runs (60 to 66 atoms): 636 to 2,202 s each on 16 vCPUs (AMD EPYC).", "relaxations with the learned potential PET-MAD, 2 runs (60 to 66 atoms): 57 to 103 s each on 8 vCPUs (AMD EPYC, Intel Xeon).", "a film's single points in VASP, in r²SCAN+rVV10, r²SCAN, PBEsol and the LDA, with Bader's charges by critic2, 2 runs (60 to 66 atoms): 1,057 to 2,123 s each on 16 vCPUs (AMD EPYC, Intel Xeon).", "a film's one-shot HSE06 single point in VASP, after one in r²SCAN+rVV10 (66 atoms): 956 s on 32 vCPUs (AMD EPYC).", "a crystal's single points in VASP, in r²SCAN+rVV10, r²SCAN, PBEsol and the LDA, with Bader's charges by critic2 (12 atoms): 209 s on 8 vCPUs (Intel Xeon).", "a crystal's one-shot HSE06 single point in VASP, after one in r²SCAN+rVV10, 3 runs (12 atoms): 171 to 297 s each on 8 vCPUs (AMD EPYC).", "a crystal's single points in VASP, in r²SCAN+rVV10, r²SCAN, PBEsol and the LDA, with Bader's charges by critic2, 2 runs (12 atoms): 179 to 240 s each on 16 vCPUs (AMD EPYC).", "a film's one-shot HSE06 single point in VASP, after one in r²SCAN+rVV10 (60 atoms): 1,203 s on 16 vCPUs (AMD EPYC).", "a crystal's r²SCAN+rVV10 relaxation in VASP, with steps from PET-MAD, 2 runs (12 atoms): 330 to 446 s each on 8 vCPUs (Intel Xeon).", "a molecule's r²SCAN+rVV10 relaxation in VASP, and its single points in the other functionals (3 atoms): 457 s on 16 vCPUs (AMD EPYC)."]}